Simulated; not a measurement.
{"formula": "Tl3Cr2PaSe6", "space_group": "C2/m", "property": "Bader charges", "method": {"name": "r²SCAN+rVV10, with Bader's analysis of the density", "program": "our DFT code", "known_error": "In our tests on over 100 crystals, our DFT code's and VASP's mean charges of an element differed by 0.01 e in the median, and by about 0.3 e at most, in perchlorates, where our DFT code's match a calculation with all the electrons."}, "notes": ["A Bader charge is not an oxidation state: in a salt it's usually smaller, and in an alloy it also counts how the atoms share the space.", "Our own script averages the atoms' charges, and gives any maximum of the density on a bond between two like atoms of a non-metal or metalloid to those atoms.", "Electrons between the atoms, as in an electride, count as an atom's unless the density has a maximum there.", "The values leave out spin–orbit coupling.", "The remaining notes are on the crystal's structure and ground state.", "Few compounds of Pa have been made, so a missing competing phase is likelier than usual.", "A partly filled 5f shell has several states in r²SCAN, and a calculation can end in one that is up to 0.1 eV per atom above the lowest, with another gap and another ranking of the magnetic orders.", "r²SCAN puts the filled 5f levels of protactinium too high and the empty ones too low, which can close a gap, and then makes its magnetic order unreliable.", "Without a U, r²SCAN+rVV10 can turn an insulating sulfide or selenide with moments into a metal, as r²SCAN did GaV₄S₈ in our tests, though most such metals had no gap in HSE06 either.", "r²SCAN+rVV10 can give a metal moments that are too large, or that the real one lacks, and can choose the wrong order.", "r²SCAN puts the magnetic metals Cr, Fe and Co too low in energy beside many of their compounds, so this crystal's energy above the hull may be too high."], "caution": "The crystal's structure or ground state is in some doubt; see the notes after the results.", "structure": {"cell": {"a": 6.687, "b": 11.553, "c": 8.206, "beta": 105.9}, "sites": [["Tl", "2a", 0, 0, 0], ["Tl", "4g", 0, 0.3379, 0], ["Cr", "4h", 0, 0.1666, 0.5], ["Pa", "2d", 0, 0.5, 0.5], ["Se", "4i", 0.2105, 0, 0.6888], ["Se", "8j", 0.2389, 0.3236, 0.6917]], "relaxed_in": "r²SCAN+rVV10", "starting_structure": "a calculated one from the Alexandria database"}, "values": {"mean_charges_e": {"Tl": 0.49, "Cr": 1.16, "Pa": 2.11, "Se": -0.99}, "mean_basin_volumes_Å3": {"Tl": 29.6, "Cr": 11.8, "Pa": 20.1, "Se": 28.7}}, "ground_state": {"method": "r²SCAN+rVV10", "program": "our DFT code", "energy_above_hull_meV_per_atom": 21, "magnetic_order": "ferromagnetic"}, "notes_on_the_results": {"notes": ["The remaining notes are on the crystal's structure and ground state.", "The ground state's moments on protactinium are the spins alone, without the orbital moments that spin–orbit coupling brings. The real moments on protactinium, and their order, may be quite different, or they may vanish."]}, "run_times": {"this_property": ["Our DFT code, r²SCAN+rVV10 single point with Bader charges (12 atoms, 384 k-points, spin-polarised): 2.0 min on 16 vCPUs (Intel Xeon)."]}}